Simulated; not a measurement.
{"formula": "CuHg2BSe4", "space_group": "I-4", "property": "band gap", "method": {"name": "HSE06, without phonons or spin–orbit coupling, but for the values that name the coupling", "program": "dft", "known_error": "In our tests on 80 compounds of Cu or Ag, HSE06 missed the measured gap by 0.35 eV on average, and was usually too narrow."}, "notes": ["The change that spin–orbit coupling makes to the gap is from HSE06 made self-consistent with it.", "The remaining notes are on the crystal's structure and ground state.", "r²SCAN puts Cu's and Ag's filled d levels too high, so such a compound's gap is typically 0.6 to 1.1 eV too narrow, and can close."], "structure": {"cell": {"a": 5.775, "c": 10.766}, "sites": [["Cu", "2a", 0, 0, 0], ["Hg", "2b", 0, 0, 0.5], ["Hg", "2c", 0, 0.5, 0.25], ["B", "2d", 0, 0.5, 0.75], ["Se", "8g", 0.1837, 0.2766, 0.8656]], "relaxed_in": "r²SCAN", "starting_structure": "a calculated one from the Alexandria database"}, "values": {"band_gap_eV": 0.71, "gap_type": "direct", "valence_top_at": "Γ", "conduction_bottom_at": "Γ", "least_direct_gap_eV": 0.71, "band_gap_with_spin_orbit_eV": 0.62, "least_direct_gap_with_spin_orbit_eV": 0.62}, "ground_state": {"method": "r²SCAN", "program": "dft", "energy_above_hull_meV_per_atom": 38, "band_gap_eV": 0.0, "band_gap_with_spin_orbit_eV": 0.0, "magnetic_order": "none"}, "notes_on_the_results": {"notes": ["The structure was relaxed as a metal's, since r²SCAN leaves it no gap."]}, "run_times": {"this_property": ["HSE06 single point with band energies, 2 runs (8 atoms, 75 k-points): 29 s (bands at 6 k-points) and 29 s (bands at 3 k-points) on 16 vCPUs (AMD EPYC).", "HSE06 single point (8 atoms, 75 k-points): 34 s on 16 vCPUs (AMD EPYC).", "HSE06+SOC single point (8 atoms, 75 k-points): 1.8 min on 16 vCPUs (AMD EPYC).", "HSE06+SOC single point with band energies (8 atoms, 75 k-points, bands at 3 k-points): 2.6 min on 32 vCPUs (AMD EPYC).", "Together these used 2.3 vCPU-hours."]}}